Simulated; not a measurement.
{"formula": "Ni3Cu", "space_group": "C2/m", "property": "plasma frequency and Fermi velocity", "method": {"name": "r²SCAN", "program": "The DFT code and BoltzTraP2 26.3.1", "known_error": "In our tests on 28 metals, its plasma frequencies missed the measured ones by 13% in the median and were mostly too high, most of all in the magnets Fe and FeSn, at 1.7 and 2.6 times the measured."}, "notes": ["BoltzTraP2 interpolated the bands from 10969 irreducible k-points. The sums over the Fermi surface are at 300 K, without spin–orbit coupling. The plasma frequency is Drude's, unscreened. All electrons are taken to have one mean free path λ, which isn't calculated. Correlations that make electrons heavier are left out.", "These are the figures of the magnetic order that is given, and can change much with that order.", "The remaining notes are on the crystal's structure and ground state.", "r²SCAN can give a metal moments that are too large, or that the real one lacks, and can choose the wrong order."], "caution": "The crystal's structure or ground state is in some doubt; see the notes after the results.", "values": {"plasma_frequency_eV": 6.38, "rms_fermi_velocity_1e5_m_per_s": 4.4, "resistivity_times_mean_free_path_1e-16_ohm_m2": 6.88, "lowest_plasma_frequency_eV": 5.89, "highest_plasma_frequency_eV": 6.81, "resistivity_times_mean_free_path_along_best_axis_1e-16_ohm_m2": 5.63, "resistivity_times_mean_free_path_along_worst_axis_1e-16_ohm_m2": 8.99, "spin_polarisation_of_current_percent": 50}, "structure": {"cell": {"a": 8.217, "b": 2.471, "c": 4.291, "beta": 100.14}, "sites": [["Ni", "2a", 0, 0, 0], ["Ni", "4i", 0.2522, 0, 0.7542], ["Cu", "2d", 0, 0.5, 0.5]], "relaxed_in": "r²SCAN", "starting_structure": "a calculated one from the Alexandria database"}, "ground_state": {"method": "r²SCAN", "program": "dft", "energy_above_hull_meV_per_atom": 38, "magnetic_order": "ferromagnetic"}, "notes_on_the_results": {"notes": ["The plasma frequency is 6.81 eV along b, 6.40 at 2° from the normal to the ab plane and 5.89 at 2° from a, with a root mean square of 6.38.", "The resistivity times λ is 5.63 × 10⁻¹⁶ Ω m² along b, 6.81 at 4° from the normal to the ab plane and 8.99 at 4° from a, with a harmonic mean of 6.88.", "The mean plasma frequency is 5.52 eV for the majority spin and 3.19 eV for the minority spin, which add in squares. In these sums the two spins have 0.15 and 0.71 states per eV and atom, with root-mean-square velocities of 9.00 and 2.43 × 10⁵ m/s. With one relaxation time, the current's spin polarisation is 50%, in favour of the majority spin.", "The remaining notes are on the crystal's structure and ground state.", "Another structure of this formula, one from Alexandria in space group R-3m, lies 12 meV per atom below the crystal."]}, "run_times": {"this_property": ["r²SCAN single point with band energies, 25 runs (4 atoms, 5,184 k-points, spin-polarised): from 18 s (bands at 784 k-points) to 40 s (bands at 783 k-points) on 16 vCPUs (AMD EPYC), summing to 13 min.", "BoltzTraP2, band interpolation and Boltzmann transport, 2 runs (4 atoms, 13 bands): 17 s (482 irreducible k-points) and 23 s (1,352 irreducible k-points) on 4 vCPUs (AMD EPYC).", "BoltzTraP2, band interpolation and Boltzmann transport, 2 runs (4 atoms, 13 bands): 64 s (3,958 irreducible k-points) and 6.0 min (10,969 irreducible k-points) on 32 vCPUs (Intel Xeon).", "Together these used 7.2 vCPU-hours."]}}